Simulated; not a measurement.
{"formula": "C8H6Cl2O4", "space_group": "Pnma", "property": "point defect", "of": {"defect": "O vacancy", "site": ["O", "8d", 0.099, 0.0971, 0.1185]}, "method": {"name": "r²SCAN+rVV10 supercell at one k-point, searched from several starting structures in PBEsol, corrected for its size, and set against HSE06's band edges", "program": "VASP 6.6.1, with our DFT code for the band edges and the permittivity, and pydefect 0.10.1 for the correction", "known_error": "Seven anion vacancies' levels were 0.6 eV from measured ones on average; formation energies were 0.5 eV off for Schottky and Frenkel pairs, nearly all in halides, and a like calculation of neutral oxygen vacancies was 0.8 eV off."}, "notes": ["Charges from +2 to −2 were calculated, in a supercell of 160 atoms whose images lie 10.8 Å apart. There, at one mean-value k-point, away from Γ, VASP relaxed 15 defect structures with PBEsol, and then, with r²SCAN+rVV10, the best at each charge that the defect held. A relaxation stops, often at its first step in the second functional, once it is predicted to gain under 4 meV more in the first or 8 meV in the second, and that gain is counted. One that runs out of steps may have up to 50 meV left. The size correction (after Kumagai and Oba) uses a static permittivity of 3.5 to 4.0 by axis. Of three sites it is on the one that is lowest at a charge of 0, by 3.03 and 3.31 eV in PBEsol. Its other charges were started only there, and on another site its levels may differ.", "Only the nearest neighbours are listed, so longer bonds may be left out."], "caution": "Some of these results are doubtful; see the notes after them.", "values": {"host_band_gap_eV": 1.91, "stable_charges": [0], "transition_levels": [], "formation_energy_with_fermi_level_at_valence_band_top_eV": {"0": -0.79}, "formation_energy_with_fermi_level_in_mid_gap_eV": -0.79, "growth_for_these_energies": {"chemical_potentials_from_elements_at_0_K_eV": {"O": -2.08}, "in_equilibrium_with": ["the phases into which the crystal would decompose, in its place", "elemental C", "solid CO₂ from the Materials Project", "solid (H₃O)Cl from the Materials Project", "solid (H₃O)Cl·2H₂O from the Materials Project"]}}, "structure": {"cell": {"a": 9.891, "b": 15.994, "c": 5.403}, "sites": [["C", "4c", 0.1103, 0.25, 0.1661], ["C", "4c", 0.2841, 0.25, 0.7395], ["C", "8d", 0.0112, 0.59, 0.7069], ["C", "8d", 0.1429, 0.1701, 0.036], ["C", "8d", 0.2312, 0.1719, 0.8436], ["H", "8d", 0.0261, 0.0997, 0.48], ["H", "8d", 0.0478, 0.5265, 0.7313], ["H", "8d", 0.0904, 0.6346, 0.7514], ["O", "4c", 0.0667, 0.25, 0.3763], ["O", "4c", 0.3648, 0.25, 0.567], ["O", "8d", 0.099, 0.0971, 0.1185], ["Cl", "8d", 0.2163, 0.5804, 0.2094]], "relaxed_in": "r²SCAN+rVV10", "starting_structure": "a measured one from the Crystallography Open Database"}, "ground_state": {"method": "r²SCAN+rVV10", "program": "our DFT code", "energy_above_hull_meV_per_atom": 367, "magnetic_order": "none"}, "notes_on_the_results": {"notes": ["Its formation energy is below zero at every Fermi level, so either the crystal takes up this defect in bulk, or a competing phase that would limit it isn't listed.", "Aligned by the mean electrostatic potential, HSE06's valence-band top lies 0.48 eV below r²SCAN+rVV10's, and its conduction-band bottom 0.36 eV above r²SCAN+rVV10's, whose gap is 1.08 eV with the supercell's settings. Unless it is said below, a deep level stays put while those edges move, so its depth changes by that edge's shift.", "The defect is neutral at every Fermi level, with no level in the gap.", "At a charge of 0, one H atom nearby moves 1.5 Å towards the site, and then has 1 C at 1.09 Å, while one other H atom moves 0.8 Å towards the site, and two C have formed a bond of 1.48 Å.", "By these energies the crystal can't form from Cl₂, H₂ and O₂ at 1000 K and 1 bar (−1.20 eV for Cl, −0.71 eV for H and −1.10 eV for O), so, of the growths that its competing phases allow, the one that needs the least of those gases is taken, whether or not it is the best. These energies put the crystal 367 meV per atom above its competing phases of other formulas, so it is taken as level with them, which narrows the chemical potentials' range or fixes them.", "No growth is in equilibrium with so unstable a crystal. Its own atoms' chemical potentials are on average 0.37 eV higher than those that are used, and one element's may be many times that, which would shift the formation energies, but not the levels.", "The remaining notes are on the crystal's structure and ground state.", "Its volume ends 6% smaller than in the measured structure from which it began. The calculation leaves out thermal and zero-point expansion.", "In our tests on crystals of molecules, so narrow a gap in r²SCAN+rVV10 was typically 25 to 40% narrower than HSE06's, which may itself be too narrow."]}, "run_times": {"this_property": ["Our DFT code, r²SCAN single point, 2 runs (80 atoms): 6 s (12 k-points) and 40 s (48 k-points) on 16 vCPUs.", "Our DFT code, r²SCAN single point with band energies, 4 runs (80 atoms): from 13 s (30 k-points, bands at 4 k-points) to 50 s (12 k-points, bands at 39 k-points) on 16 vCPUs, summing to 92 s.", "Our DFT code, HSE06 single point with band energies (80 atoms, 8 k-points, bands at 1 k-point): 2.1 min on 32 vCPUs (Intel Xeon).", "Our DFT code, r²SCAN DFPT Γ-point phonons, permittivity and Born charges with their ground state (80 atoms, 24 k-points, further k-points of its own for the field's response): 24 min on 16 vCPUs (Intel Xeon).", "pydefect, finite-size charge corrections, 10 runs: 2 to 4 s each on 4 vCPUs, summing to 27 s.", "Its runs, timed or not, include those on the perfect crystal, and any on an element, but not those behind its hull of competing phases."]}}